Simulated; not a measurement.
{"formula": "ScZrNi10", "space_group": "Pmmm", "property": "magnetocrystalline anisotropy and orbital moments", "method": {"name": "r²SCAN with spin–orbit coupling, in the projected form, by second variation, summed by tetrahedra, without the spins' canting", "program": "dft", "known_error": "On 20 ferromagnetic metals in our tests, given their measured structures and orders, it had the measured easy direction for 16 and the anisotropy constant within a factor of two for 10, but another order can reverse its sign. r²SCAN has no unique form for spins that can tilt. On 60 random magnets with small cells, in the DFT code but with smearing, older PAW data and coarser k-meshes, the spin–orbit part in its multicollinear form, which we trust less, differed from the projected form's by a median of 21%, and had the other sign for 6."}, "notes": ["The anisotropy field is 2K/M, the magnetic hardness is √(K/μ₀M²), and the bound on the energy product is for a coercivity as large as that field.", "The anisotropy is for 0 K, and includes the dipolar energy. We haven't tested the orbital moments against measurements.", "An element's sites are numbered as they come in the structure."], "caution": "The crystal's structure or ground state is in some doubt; see the notes after the results.", "values": {"anisotropy_constant_MJ_per_m3": 0.22, "anisotropy_energy_meV_per_magnetic_atom": 0.021, "easy_axis": "a", "hard_axis": "b", "direction_is_clear_of_the_k_point_error": true, "anisotropy_field_T": 2.1, "magnetic_hardness_parameter": 2.02, "bound_on_the_energy_product_kJ_per_m3": 13, "spin_magnetisation_T": 0.26, "orbital_moments_μB": {"spins along a": {"Sc": -0.003, "Zr": -0.004, "Ni1": 0.031, "Ni2": 0.036, "Ni3": 0.014, "Ni4": 0.016, "Ni5": 0.033}, "spins along c": {"Sc": -0.004, "Zr": -0.006, "Ni1": 0.032, "Ni2": 0.034, "Ni3": 0.019, "Ni4": 0.023, "Ni5": 0.03}}}, "structure": {"cell": {"a": 3.915, "b": 4.702, "c": 8.141}, "sites": [["Sc", "1a", 0, 0, 0], ["Zr", "1g", 0, 0.5, 0.5], ["Ni", "1d", 0.5, 0, 0.5], ["Ni", "1f", 0.5, 0.5, 0], ["Ni", "2q", 0, 0, 0.3333], ["Ni", "2r", 0, 0.5, 0.1666], ["Ni", "4v", 0.5, 0.2515, 0.2515]], "relaxed_in": "r²SCAN", "starting_structure": "a calculated one from the Alexandria database"}, "ground_state": {"method": "r²SCAN", "program": "dft", "energy_above_hull_meV_per_atom": 22, "magnetic_order": "ferromagnetic"}, "notes_on_the_results": {"notes": ["Spin–orbit coupling is added to the collinear state by second variation. In r²SCAN the spin moments within atomic spheres are Sc −0.10, Zr −0.10, Ni1 0.45, Ni2 0.47, Ni3 0.33, Ni4 0.35, Ni5 0.47 μB.", "The easiest direction is a. Spins along c cost 0.0206 meV per magnetic atom more, and along b, the hardest, 0.0215. The barrier between the first two is K = 0.220 MJ/m³, to within about 0.032 from the k-points and how they are summed.", "In meV per magnetic atom, the energy along c less that along a is made of +0.0169 from spin–orbit coupling in second variation with smearing, +0.0032 from removing the smearing and +0.0005 from the dipolar fields between the atoms (without a sample's shape). Half the change in each element's spin–orbit energy is Sc −0.0003, Zr −0.0018, Ni +0.0193. That splits what two elements cause together equally between them, and would add up to the first part if second order were exact.", "Orbital moments are means over a site's atoms, projected on orthogonalised (Löwdin) atomic orbitals, in second variation, and positive where parallel to the atom's spin.", "The dipolar part is summed over the spin density of the run without spin–orbit coupling. It leaves out each atom's field on itself, taking an atom to be all the points that lie nearest to it. With touching spheres as the atoms, it would be +0.0006 meV per magnetic atom, in place of +0.0005.", "In its projected form, r²SCAN sees the spin density only along the direction that is being tested, so a tilt of the spins away from that direction has no exchange field. Symmetry lets the spins cant when they lie along some of these directions. The projected form leaves out the energy of that canting, which can exceed the whole anisotropy, and reverse its sign.", "The finest k-mesh has 2,048 points. The directions' energies are summed on it by tetrahedra, which have no smearing but converge more slowly with the k-mesh. The density, the spin and orbital moments and the elements' shares have a Gaussian smearing of 0.1 eV. The PAW data and the cutoff, of 528 eV, are the defaults of the DFT code.", "The remaining notes are on the crystal's structure and ground state.", "DFT often gives a metal weak moments that the real one lacks, so this one's may not be real."]}, "run_times": {"this_property": ["r²SCAN single point (12 atoms, 256 k-points, spin-polarised): 21 s on 8 vCPUs (Intel Xeon).", "NumPy and SciPy, dipolar sum over the spin density: 6 s on 8 vCPUs (Intel Xeon).", "r²SCAN single point with force-theorem magnetic anisotropy, continued from the converged state (12 atoms, 256 k-points, 2,048-point k-mesh for the non-self-consistent bands, spin-polarised): 4.3 min on 8 vCPUs (Intel Xeon).", "Together these used 38 vCPU-minutes."]}}